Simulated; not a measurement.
{"material": "Sn(100) on Ti-ended CaTiO₃(010) (orthorhombic perovskite structure)", "family": "metal films on oxides and halides", "design": {"metal": "Sn(100)", "substrate": "CaTiO3(010):Ti"}, "interface": "Sn(100) on Ti-ended CaTiO₃(010) (orthorhombic perovskite structure)", "metal_structure": "β-tin", "model": "A clean film on a clean face, at 0 K. It is strained to a common cell with at least six of its atoms to a layer, and never to a smaller one or a multiple of that, even where the two lattices match, so it usually meets the face at many different sites. The work of adhesion is the work to part them, or twice the metal's surface energy if that is less. The contact angle follows from it by the Young–Dupré equation.", "method": "r²SCAN+rVV10 with PAW at 450 eV, in the DFT code. The learned potential PET-MAD searched for the face's reconstruction and the film's placing, and DFT relaxed the lowest that it found, with the ceramic's lower half held and the film's outer layers rigid. There is no dipole correction. Each material's crystal and surface energy, and an insulator's band edges, were calculated once beforehand, and aren't among this design's timed runs.", "check_against_measurements": {"summary": "The work of adhesion was compared with published wetting, mostly read at second hand (Harding 1970, Ogino 1973, Li 1992, Gladkikh 2015, and others). Nearly all is of liquid drops, whose works were divided by 0.78, the median ratio of the liquids' measured tensions to the calculated surface energies. On 46 pairs, changes were 0.73 J/m² off, against 0.84 for predicting none, but changes of substrate alone were no better than predicting none, and Fe, Co and Ni on silica came out about 1 J/m² too low. So the least change is supported only for a change of metal. A single contact angle, fitted to all pairs, does better, at 0.60. Pairs that reacted in the laboratory were left out, though some are allowed here, such as Ti on MgO. The angle was not scored, and the height and the barrier are unchecked. Three pairs that were found later, on Y₂O₃ and BaTiO₃, were missed by 0.4 to 0.6 J/m², and leave those figures nearly as they are. Only 16 of the listed crystals were compared, so the rest are unchecked, as are films of Sb, Bi and compounds.", "properties": {"work of adhesion": {"bar": "missed, with an error in a change of 0.73 J/m² where at most 0.45 was allowed, and 73% of signs right where 80% were needed", "least_change_taken_as_resolved": "0.8 J/m²"}}, "failed": {"a work of adhesion's change between two substrates": "an error in a change of 0.68 J/m², against a bar of 0.45 and 0.60 for predicting no change"}}, "warnings": ["This face's ending names its highest atoms, or an ionic crystal's highest cation, which needn't make up its whole outer plane.", "A barrier below about 1 eV may be no barrier at all, since r²SCAN's Fermi level stops near its own conduction edge, which lies up to 0.8 eV below HSE06's.", "There is no Hubbard U, and no spin unless the metal is a magnet, so electrons that pass to the oxide's cations are poorly described."], "work_of_adhesion_J_per_m2": 0.6, "work_to_part_J_per_m2": 0.6, "work_to_part_before_sides_relax_J_per_m2": 0.85, "work_to_part_by_PET_MAD_J_per_m2": 0.21, "given_back_as_sides_relax_J_per_m2": {"film": 0.07, "ceramic": 0.18}, "contact_angle_degrees": 90, "metal_surface_energy_J_per_m2": 0.59, "ceramic_surface_energy_mean_of_both_faces_J_per_m2": 1.47, "first_layer_above_highest_ceramic_atom_angstrom": 2.43, "first_layer_to_nearest_ceramic_atom": {"Sn–Ca": {"least_angstrom": 4.49, "mean_angstrom": 5.0, "film_atoms": 16, "film_atoms_near_the_least": 5, "near_means_within_angstrom": 0.35}, "Sn–O": {"least_angstrom": 2.2, "mean_angstrom": 3.03, "film_atoms": 16, "film_atoms_near_the_least": 4, "near_means_within_angstrom": 0.35}, "Sn–Ti": {"least_angstrom": 3.16, "mean_angstrom": 3.4, "film_atoms": 16, "film_atoms_near_the_least": 12, "near_means_within_angstrom": 0.35}}, "in_the_top_angstrom_of_a_cell_of_the_bare_face": "4 O and 2 Ti", "area_angstrom2": 145.4, "film_principal_strains": [0.0234, -0.0407], "angle_as_laid_between_film_shortest_in_plane_bond_and_face_shortest_repeat_degrees": 12.7, "k_mesh": [2, 2, 1], "electron_barrier_with_HSE06_edges_eV": 0.35, "ceramic_HSE06_gap_on_its_mesh_eV": 3.94, "barrier_range_over_the_middle_atoms_eV": 0.22, "barrier_definition": "The bulk's HSE06 conduction edge, lined up on the electrostatic potential at the slab's middle atoms, less the slab's r²SCAN+rVV10 Fermi level. The range is the span of those atoms' line-ups. That span is between single sites of a thin, relaxed slab, and isn't the mean's error. In 173 test designs the innermost atoms alone moved the mean by at most about 0.25 eV.", "bulk_HSE06_and_r2SCAN_edges_seconds_on_16_CPUs": 83, "crystals": ["CaTiO₃ is indexed in Pnma, with a = 5.435 Å, b = 7.608 Å, c = 5.350 Å, as DFT relaxed it. It started from the Crystallography Open Database's entry 1567488, which PET-MAD relaxed first."], "structure_relaxed_by_PET_MAD": {"cell_angstrom": [[-10.701, 5.435, 0.0], [-5.35, -10.869, 0.0], [0.0, 0.0, 36.321]], "elements": ["Ca", "Ca", "Ca", "Ca", "Ca", "Ca", "Ca", "Ca", "Ca", "Ca", "O", "O", "O", "O", "O", "O", "O", "O", "O", "O", "O", "O", "O", "O", "O", "O", "O", "O", "O", "O", "Ti", "Ti", "Ti", "Ti", "Ti", "Ti", "Ti", "Ti", "Ti", "Ti", "O", "O", "O", "O", "O", "O", "O", "O", "O", "O", "Ca", "Ca", "Ca", "Ca", "Ca", "Ca", "Ca", "Ca", "Ca", "Ca", "O", "O", "O", "O", "O", "O", "O", "O", "O", "O", "O", "O", "O", "O", "O", "O", "O", "O", "O", "O", "Ti", "Ti", "Ti", "Ti", "Ti", "Ti", "Ti", "Ti", "Ti", "Ti", "O", "O", "O", "O", "O", "O", "O", "O", "O", "O", "Ca", "Ca", "Ca", "Ca", "Ca", "Ca", "Ca", "Ca", "Ca", "Ca", "O", "O", "O", "O", "O", "O", "O", "O", "O", "O", "O", "O", "O", "O", "O", "O", "O", "O", "O", "O", "Ti", "Ti", "Ti", "Ti", "Ti", "Ti", "Ti", "Ti", "Ti", "Ti", "O", "O", "O", "O", "O", "O", "O", "O", "O", "O", "Ca", "Ca", "Ca", "Ca", "Ca", "Ca", "Ca", "Ca", "Ca", "Ca", "O", "O", "O", "O", "O", "O", "O", "O", "O", "O", "O", "O", "O", "O", "O", "O", "O", "O", "O", "O", "Ti", "Ti", "Ti", "Ti", "Ti", "Ti", "Ti", "Ti", "Ti", "Ti", "O", "O", "O", "O", "O", "O", "O", "O", "O", "O", "Sn", "Sn", "Sn", "Sn", "Sn", "Sn", "Sn", "Sn", "Sn", "Sn", "Sn", "Sn", "Sn", "Sn", "Sn", "Sn", "Sn", "Sn", "Sn", "Sn", "Sn", "Sn", "Sn", "Sn", "Sn", "Sn", "Sn", "Sn", "Sn", "Sn", "Sn", "Sn", "Sn", "Sn", "Sn", "Sn", "Sn", "Sn", "Sn", "Sn", "Sn", "Sn", "Sn", "Sn", "Sn", "Sn", "Sn", "Sn", "Sn", "Sn", "Sn", "Sn", "Sn", "Sn", "Sn", "Sn", "Sn", "Sn", "Sn", "Sn", "Sn", "Sn", "Sn", "Sn"], "positions_angstrom": [[-7.94, -5.166, 5.69], [-7.94, 0.269, 5.69], [-2.589, -5.166, 5.69], [-2.589, 0.269, 5.69], [-13.29, -5.166, 5.69], [-10.785, -2.448, 5.691], [-10.785, 2.986, 5.691], [-5.434, -2.448, 5.691], [-10.785, -7.883, 5.691], [-5.434, -7.883, 5.691], [-7.679, -2.85, 5.5], [-7.679, 2.584, 5.5], [-2.329, -2.85, 5.5], [-7.679, -8.285, 5.5], [-13.03, -2.85, 5.5], [-5.696, -0.133, 5.5], [-11.046, -5.568, 5.5], [-0.345, -0.133, 5.5], [-5.696, -5.568, 5.5], [-11.046, -0.133, 5.5], [-9.102, -1.104, 7.121], [-9.102, 4.331, 7.121], [-3.752, -1.104, 7.121], [-9.102, -6.538, 7.121], [-3.752, -6.538, 7.121], [-9.622, -3.821, 7.121], [-9.622, 1.613, 7.121], [-4.272, -3.821, 7.121], [-4.272, 1.613, 7.121], [-14.973, -3.821, 7.121], [-8.026, -2.663, 7.351], [-8.026, 2.772, 7.351], [-2.675, -2.663, 7.351], [-8.026, -8.098, 7.351], [-13.376, -2.663, 7.351], [-10.699, -5.38, 7.351], [-10.699, 0.054, 7.351], [-5.349, -5.38, 7.351], [-5.349, 0.054, 7.351], [-5.349, -10.815, 7.351], [-6.944, -4.351, 7.67], [-6.944, 1.084, 7.67], [-12.295, 1.084, 7.67], [-6.944, -9.786, 7.67], [-12.295, -4.351, 7.67], [-6.43, -1.634, 7.67], [-11.78, -7.069, 7.67], [-1.079, -1.634, 7.67], [-6.43, -7.069, 7.67], [-11.78, -1.634, 7.67], [-7.991, -0.229, 9.345], [-13.341, -5.664, 9.345], [-2.64, -0.229, 9.345], [-7.991, -5.664, 9.345], [-13.341, -0.229, 9.345], [-5.385, -2.947, 9.345], [-5.385, 2.488, 9.345], [-10.735, 2.488, 9.345], [-5.385, -8.381, 9.345], [-10.735, -2.947, 9.345], [-8.423, -2.621, 9.313], [-8.423, 2.814, 9.313], [-3.073, -2.621, 9.313], [-8.423, -8.056, 9.313], [-13.774, -2.621, 9.313], [-10.303, -5.338, 9.313], [-10.303, 0.097, 9.313], [-4.952, -5.338, 9.313], [-4.952, 0.097, 9.313], [-15.653, -5.338, 9.313], [-6.469, -1.578, 10.911], [-11.819, -7.013, 10.911], [-1.118, -1.578, 10.911], [-6.469, -7.013, 10.911], [-11.819, -1.578, 10.911], [-6.907, -4.296, 10.911], [-6.907, 1.139, 10.911], [-12.258, 1.139, 10.911], [-6.907, -9.73, 10.911], [-12.258, -4.296, 10.911], [-10.696, -5.45, 11.201], [-10.696, -0.016, 11.201], [-5.346, -5.45, 11.201], [-5.346, -0.016, 11.201], [-10.696, 5.419, 11.201], [-8.031, -2.733, 11.201], [-8.031, 2.702, 11.201], [-2.68, -2.733, 11.201], [-8.031, -8.168, 11.201], [-13.381, -2.733, 11.201], [-9.584, -3.856, 11.523], [-9.584, 1.579, 11.523], [-4.233, -3.856, 11.523], [-4.233, 1.579, 11.523], [-14.934, -3.856, 11.523], [-9.143, -1.139, 11.523], [-9.143, 4.296, 11.523], [-3.793, -1.139, 11.523], [-9.143, -6.573, 11.523], [-3.793, -6.573, 11.523], [-8.09, -5.22, 13.125], [-8.095, 0.223, 13.131], [-2.715, -5.217, 13.12], [-2.729, 0.219, 13.126], [-13.438, -5.202, 13.125], [-10.649, -2.494, 13.131], [-10.648, 2.94, 13.126], [-5.29, -2.498, 13.122], [-10.638, -7.93, 13.125], [-5.293, -7.934, 13.125], [-7.602, -2.833, 13.163], [-7.596, 2.611, 13.166], [-2.256, -2.838, 13.152], [-7.607, -8.269, 13.154], [-12.956, -2.824, 13.164], [-5.788, -0.123, 13.16], [-11.128, -5.55, 13.165], [-0.41, -0.101, 13.156], [-5.78, -5.543, 13.157], [-11.099, -0.108, 13.166], [-9.138, -1.163, 14.781], [-9.142, 4.278, 14.732], [-3.808, -1.174, 14.729], [-9.158, -6.605, 14.751], [-3.8, -6.592, 14.71], [-9.569, -3.886, 14.72], [-9.561, 1.564, 14.738], [-4.226, -3.885, 14.751], [-4.228, 1.54, 14.729], [-14.919, -3.87, 14.768], [-8.001, -2.698, 14.994], [-8.013, 2.761, 14.995], [-2.664, -2.682, 14.997], [-8.003, -8.122, 15.0], [-13.371, -2.662, 15.014], [-10.729, -5.392, 15.004], [-10.715, 0.04, 15.019], [-5.37, -5.407, 14.991], [-5.378, 0.032, 14.999], [-5.375, -10.838, 15.002], [-6.883, -4.3, 15.402], [-6.895, 1.153, 15.4], [-12.236, 1.142, 15.381], [-6.889, -9.74, 15.384], [-12.24, -4.271, 15.4], [-6.492, -1.588, 15.402], [-11.839, -6.996, 15.425], [-1.127, -1.574, 15.359], [-6.479, -7.019, 15.369], [-11.816, -1.555, 15.393], [-7.941, -0.234, 17.001], [-13.288, -5.622, 17.023], [-2.6, -0.223, 17.025], [-7.95, -5.662, 17.011], [-13.266, -0.165, 17.049], [-5.399, -2.928, 17.021], [-5.411, 2.479, 17.007], [-10.834, 2.522, 17.016], [-5.424, -8.354, 17.024], [-10.818, -2.905, 17.025], [-8.482, -2.694, 17.002], [-8.528, 2.85, 17.015], [-3.06, -2.642, 16.958], [-8.441, -8.1, 16.946], [-13.804, -2.53, 16.984], [-10.25, -5.275, 16.978], [-10.246, 0.175, 17.008], [-4.9, -5.414, 16.98], [-4.933, 0.054, 16.955], [-15.613, -5.389, 16.976], [-6.551, -1.502, 18.588], [-11.895, -6.908, 18.552], [-1.146, -1.46, 18.59], [-6.547, -6.919, 18.557], [-11.886, -1.417, 18.57], [-6.832, -4.208, 18.575], [-6.884, 1.244, 18.525], [-12.157, 1.277, 18.619], [-6.832, -9.638, 18.575], [-12.178, -4.166, 18.558], [-10.6, -5.559, 18.757], [-10.626, -0.11, 18.804], [-5.348, -5.517, 18.749], [-5.228, -0.112, 18.771], [-10.676, 5.373, 18.761], [-8.054, -2.758, 18.763], [-8.032, 2.633, 18.748], [-2.767, -2.846, 18.786], [-8.128, -8.273, 18.762], [-13.451, -2.841, 18.792], [-9.522, -3.896, 19.379], [-9.545, 1.686, 19.411], [-4.202, -3.884, 19.079], [-4.237, 1.552, 19.079], [-14.912, -3.831, 19.066], [-9.159, -1.148, 19.11], [-9.094, 4.427, 19.361], [-3.812, -1.159, 19.101], [-9.171, -6.607, 19.06], [-3.89, -6.588, 19.407], [-12.274, 3.923, 22.0], [-17.598, 6.642, 22.047], [-13.693, 1.182, 22.249], [-19.058, 3.94, 22.224], [-14.912, -1.48, 21.533], [-20.305, 1.29, 21.542], [-16.317, -4.166, 22.091], [-21.661, -1.44, 22.024], [-14.994, 5.174, 22.163], [-9.76, 2.188, 21.529], [-16.381, 2.509, 21.981], [-11.13, -0.355, 22.196], [-17.701, -0.196, 21.987], [-12.416, -3.162, 21.978], [-19.042, -2.928, 22.115], [-13.859, -5.891, 21.391], [-14.252, 6.791, 24.902], [-8.883, 4.094, 24.976], [-15.602, 4.049, 24.916], [-10.225, 1.367, 24.889], [-16.945, 1.355, 24.788], [-11.602, -1.382, 24.979], [-18.243, -1.368, 24.811], [-12.913, -4.091, 24.733], [-11.753, 5.028, 24.826], [-17.134, 7.758, 24.848], [-13.098, 2.341, 24.958], [-18.454, 5.048, 24.981], [-14.479, -0.418, 24.948], [-19.82, 2.294, 24.933], [-15.754, -3.121, 24.888], [-21.138, -0.392, 24.817], [-12.161, 4.243, 27.887], [-17.511, 6.961, 27.887], [-13.498, 1.526, 27.887], [-18.849, 4.243, 27.887], [-14.836, -1.191, 27.887], [-20.187, 1.526, 27.887], [-16.174, -3.909, 27.887], [-21.524, -1.191, 27.887], [-15.171, 4.923, 27.887], [-9.82, 2.205, 27.887], [-16.508, 2.205, 27.887], [-11.158, -0.512, 27.887], [-17.846, -0.512, 27.887], [-12.495, -3.229, 27.887], [-19.184, -3.229, 27.887], [-13.833, -5.947, 27.887], [-14.167, 6.961, 30.821], [-8.817, 4.243, 30.821], [-15.505, 4.243, 30.821], [-10.154, 1.526, 30.821], [-16.843, 1.526, 30.821], [-11.492, -1.191, 30.821], [-18.18, -1.191, 30.821], [-12.83, -3.909, 30.821], [-11.827, 4.923, 30.821], [-17.177, 7.64, 30.821], [-13.164, 2.205, 30.821], [-18.515, 4.923, 30.821], [-14.502, -0.512, 30.821], [-19.852, 2.205, 30.821], [-15.84, -3.229, 30.821], [-21.19, -0.512, 30.821]]}, "structure_relaxed_by_DFT": {"cell_angstrom": [[-10.701, 5.435, 0.0], [-5.35, -10.869, 0.0], [0.0, 0.0, 36.321]], "elements": ["Ca", "Ca", "Ca", "Ca", "Ca", "Ca", "Ca", "Ca", "Ca", "Ca", "O", "O", "O", "O", "O", "O", "O", "O", "O", "O", "O", "O", "O", "O", "O", "O", "O", "O", "O", "O", "Ti", "Ti", "Ti", "Ti", "Ti", "Ti", "Ti", "Ti", "Ti", "Ti", "O", "O", "O", "O", "O", "O", "O", "O", "O", "O", "Ca", "Ca", "Ca", "Ca", "Ca", "Ca", "Ca", "Ca", "Ca", "Ca", "O", "O", "O", "O", "O", "O", "O", "O", "O", "O", "O", "O", "O", "O", "O", "O", "O", "O", "O", "O", "Ti", "Ti", "Ti", "Ti", "Ti", "Ti", "Ti", "Ti", "Ti", "Ti", "O", "O", "O", "O", "O", "O", "O", "O", "O", "O", "Ca", "Ca", "Ca", "Ca", "Ca", "Ca", "Ca", "Ca", "Ca", "Ca", "O", "O", "O", "O", "O", "O", "O", "O", "O", "O", "O", "O", "O", "O", "O", "O", "O", "O", "O", "O", "Ti", "Ti", "Ti", "Ti", "Ti", "Ti", "Ti", "Ti", "Ti", "Ti", "O", "O", "O", "O", "O", "O", "O", "O", "O", "O", "Ca", "Ca", "Ca", "Ca", "Ca", "Ca", "Ca", "Ca", "Ca", "Ca", "O", "O", "O", "O", "O", "O", "O", "O", "O", "O", "O", "O", "O", "O", "O", "O", "O", "O", "O", "O", "Ti", "Ti", "Ti", "Ti", "Ti", "Ti", "Ti", "Ti", "Ti", "Ti", "O", "O", "O", "O", "O", "O", "O", "O", "O", "O", "Sn", "Sn", "Sn", "Sn", "Sn", "Sn", "Sn", "Sn", "Sn", "Sn", "Sn", "Sn", "Sn", "Sn", "Sn", "Sn", "Sn", "Sn", "Sn", "Sn", "Sn", "Sn", "Sn", "Sn", "Sn", "Sn", "Sn", "Sn", "Sn", "Sn", "Sn", "Sn", "Sn", "Sn", "Sn", "Sn", "Sn", "Sn", "Sn", "Sn", "Sn", "Sn", "Sn", "Sn", "Sn", "Sn", "Sn", "Sn", "Sn", "Sn", "Sn", "Sn", "Sn", "Sn", "Sn", "Sn", "Sn", "Sn", "Sn", "Sn", "Sn", "Sn", "Sn", "Sn"], "positions_angstrom": [[-7.94, -5.166, 5.69], [-7.94, 0.269, 5.69], [-2.589, -5.166, 5.69], [-2.589, 0.269, 5.69], [-13.29, -5.166, 5.69], [-10.785, -2.448, 5.691], [-10.785, 2.986, 5.691], [-5.434, -2.448, 5.691], [-10.785, -7.883, 5.691], [-5.434, -7.883, 5.691], [-7.679, -2.85, 5.5], [-7.679, 2.584, 5.5], [-2.329, -2.85, 5.5], [-7.679, -8.285, 5.5], [-13.03, -2.85, 5.5], [-5.696, -0.133, 5.5], [-11.046, -5.568, 5.5], [-0.345, -0.133, 5.5], [-5.696, -5.568, 5.5], [-11.046, -0.133, 5.5], [-9.102, -1.104, 7.121], [-9.102, 4.331, 7.121], [-3.752, -1.104, 7.121], [-9.102, -6.538, 7.121], [-3.752, -6.538, 7.121], [-9.622, -3.821, 7.121], [-9.622, 1.613, 7.121], [-4.272, -3.821, 7.121], [-4.272, 1.613, 7.121], [-14.973, -3.821, 7.121], [-8.026, -2.663, 7.351], [-8.026, 2.772, 7.351], [-2.675, -2.663, 7.351], [-8.026, -8.098, 7.351], [-13.376, -2.663, 7.351], [-10.699, -5.38, 7.351], [-10.699, 0.054, 7.351], [-5.349, -5.38, 7.351], [-5.349, 0.054, 7.351], [-5.349, -10.815, 7.351], [-6.944, -4.351, 7.67], [-6.944, 1.084, 7.67], [-12.295, 1.084, 7.67], [-6.944, -9.786, 7.67], [-12.295, -4.351, 7.67], [-6.43, -1.634, 7.67], [-11.78, -7.069, 7.67], [-1.079, -1.634, 7.67], [-6.43, -7.069, 7.67], [-11.78, -1.634, 7.67], [-7.991, -0.229, 9.345], [-13.341, -5.664, 9.345], [-2.64, -0.229, 9.345], [-7.991, -5.664, 9.345], [-13.341, -0.229, 9.345], [-5.385, -2.947, 9.345], [-5.385, 2.488, 9.345], [-10.735, 2.488, 9.345], [-5.385, -8.381, 9.345], [-10.735, -2.947, 9.345], [-8.423, -2.621, 9.313], [-8.423, 2.814, 9.313], [-3.073, -2.621, 9.313], [-8.423, -8.056, 9.313], [-13.774, -2.621, 9.313], [-10.303, -5.338, 9.313], [-10.303, 0.097, 9.313], [-4.952, -5.338, 9.313], [-4.952, 0.097, 9.313], [-15.653, -5.338, 9.313], [-6.469, -1.578, 10.911], [-11.819, -7.013, 10.911], [-1.118, -1.578, 10.911], [-6.469, -7.013, 10.911], [-11.819, -1.578, 10.911], [-6.907, -4.296, 10.911], [-6.907, 1.139, 10.911], [-12.258, 1.139, 10.911], [-6.907, -9.73, 10.911], [-12.258, -4.296, 10.911], [-10.696, -5.45, 11.201], [-10.696, -0.016, 11.201], [-5.346, -5.45, 11.201], [-5.346, -0.016, 11.201], [-10.696, 5.419, 11.201], [-8.031, -2.733, 11.201], [-8.031, 2.702, 11.201], [-2.68, -2.733, 11.201], [-8.031, -8.168, 11.201], [-13.381, -2.733, 11.201], [-9.584, -3.856, 11.523], [-9.584, 1.579, 11.523], [-4.233, -3.856, 11.523], [-4.233, 1.579, 11.523], [-14.934, -3.856, 11.523], [-9.143, -1.139, 11.523], [-9.143, 4.296, 11.523], [-3.793, -1.139, 11.523], [-9.143, -6.573, 11.523], [-3.793, -6.573, 11.523], [-8.087, -5.213, 13.13], [-8.094, 0.23, 13.135], [-2.715, -5.208, 13.126], [-2.725, 0.225, 13.131], [-13.434, -5.192, 13.131], [-10.652, -2.482, 13.134], [-10.649, 2.946, 13.132], [-5.29, -2.491, 13.128], [-10.635, -7.92, 13.13], [-5.292, -7.928, 13.134], [-7.6, -2.824, 13.136], [-7.596, 2.616, 13.141], [-2.257, -2.826, 13.129], [-7.605, -8.264, 13.129], [-12.959, -2.814, 13.135], [-5.786, -0.113, 13.133], [-11.125, -5.544, 13.137], [-0.41, -0.098, 13.134], [-5.778, -5.537, 13.131], [-11.102, -0.099, 13.138], [-9.142, -1.159, 14.75], [-9.142, 4.28, 14.709], [-3.81, -1.167, 14.708], [-9.156, -6.6, 14.728], [-3.801, -6.587, 14.69], [-9.568, -3.879, 14.695], [-9.564, 1.566, 14.716], [-4.227, -3.878, 14.727], [-4.228, 1.547, 14.707], [-14.922, -3.871, 14.748], [-8.003, -2.697, 14.988], [-8.009, 2.761, 14.989], [-2.664, -2.682, 14.994], [-8.003, -8.126, 14.999], [-13.367, -2.662, 15.012], [-10.717, -5.389, 15.0], [-10.707, 0.043, 15.014], [-5.363, -5.407, 14.985], [-5.369, 0.034, 14.989], [-5.365, -10.841, 15.0], [-6.894, -4.306, 15.368], [-6.903, 1.149, 15.376], [-12.249, 1.138, 15.353], [-6.894, -9.749, 15.36], [-12.25, -4.279, 15.362], [-6.485, -1.589, 15.371], [-11.834, -7.003, 15.395], [-1.122, -1.583, 15.338], [-6.467, -7.026, 15.345], [-11.812, -1.564, 15.365], [-7.95, -0.233, 16.986], [-13.293, -5.615, 17.0], [-2.598, -0.212, 17.03], [-7.958, -5.666, 16.991], [-13.274, -0.167, 17.032], [-5.397, -2.919, 17.005], [-5.4, 2.484, 16.996], [-10.832, 2.519, 17.01], [-5.413, -8.367, 17.013], [-10.796, -2.896, 17.021], [-8.469, -2.679, 16.967], [-8.527, 2.848, 16.984], [-3.066, -2.635, 16.944], [-8.431, -8.11, 16.917], [-13.802, -2.541, 16.949], [-10.253, -5.276, 16.939], [-10.256, 0.161, 16.973], [-4.901, -5.394, 16.952], [-4.934, 0.055, 16.934], [-15.612, -5.403, 16.961], [-6.555, -1.488, 18.559], [-11.902, -6.91, 18.506], [-1.155, -1.462, 18.574], [-6.547, -6.913, 18.515], [-11.898, -1.424, 18.547], [-6.829, -4.199, 18.531], [-6.882, 1.252, 18.504], [-12.17, 1.272, 18.582], [-6.813, -9.634, 18.561], [-12.167, -4.172, 18.513], [-10.618, -5.554, 18.731], [-10.635, -0.089, 18.789], [-5.348, -5.504, 18.726], [-5.246, -0.094, 18.751], [-10.659, 5.365, 18.762], [-8.055, -2.755, 18.742], [-8.053, 2.642, 18.724], [-2.762, -2.831, 18.778], [-8.106, -8.258, 18.749], [-13.429, -2.825, 18.766], [-9.523, -3.892, 19.275], [-9.575, 1.662, 19.302], [-4.206, -3.884, 19.064], [-4.226, 1.551, 19.036], [-14.888, -3.85, 19.023], [-9.17, -1.151, 19.058], [-9.099, 4.386, 19.34], [-3.821, -1.158, 19.072], [-9.17, -6.609, 18.991], [-3.892, -6.603, 19.318], [-12.329, 3.838, 21.816], [-17.647, 6.629, 21.87], [-13.717, 1.108, 21.997], [-19.067, 3.908, 22.019], [-14.983, -1.578, 21.446], [-20.368, 1.223, 21.465], [-16.37, -4.25, 21.863], [-21.694, -1.49, 21.746], [-14.999, 5.141, 21.936], [-9.789, 2.208, 21.485], [-16.374, 2.479, 21.84], [-11.146, -0.436, 21.927], [-17.744, -0.208, 21.714], [-12.441, -3.197, 21.741], [-19.071, -2.94, 21.925], [-13.836, -5.87, 21.448], [-14.316, 6.68, 24.67], [-8.92, 4.059, 24.536], [-15.619, 3.928, 24.653], [-10.196, 1.326, 24.612], [-17.012, 1.244, 24.549], [-11.609, -1.384, 24.688], [-18.288, -1.47, 24.526], [-12.911, -4.108, 24.514], [-11.729, 5.073, 24.594], [-17.135, 7.803, 24.62], [-13.029, 2.36, 24.653], [-18.401, 5.081, 24.731], [-14.451, -0.366, 24.684], [-19.81, 2.34, 24.662], [-15.732, -3.101, 24.62], [-21.129, -0.388, 24.507], [-12.171, 4.222, 27.576], [-17.521, 6.939, 27.576], [-13.508, 1.505, 27.576], [-18.859, 4.222, 27.576], [-14.846, -1.213, 27.576], [-20.196, 1.505, 27.576], [-16.183, -3.93, 27.576], [-21.534, -1.213, 27.576], [-15.18, 4.901, 27.576], [-9.83, 2.184, 27.576], [-16.518, 2.184, 27.576], [-11.167, -0.533, 27.576], [-17.856, -0.533, 27.576], [-12.505, -3.251, 27.576], [-19.193, -3.251, 27.576], [-13.843, -5.968, 27.576], [-14.177, 6.939, 30.509], [-8.827, 4.222, 30.509], [-15.515, 4.222, 30.509], [-10.164, 1.505, 30.509], [-16.852, 1.505, 30.509], [-11.502, -1.213, 30.509], [-18.19, -1.213, 30.509], [-12.84, -3.93, 30.509], [-11.836, 4.901, 30.509], [-17.187, 7.619, 30.509], [-13.174, 2.184, 30.509], [-18.524, 4.901, 30.509], [-14.512, -0.533, 30.509], [-19.862, 2.184, 30.509], [-15.849, -3.251, 30.509], [-21.2, -0.533, 30.509]]}, "notes_on_the_results": {"warnings": ["The ceramic's top, from which the height is taken, is at its highest O, and 0.25 Å above the bare face's. Of the atoms in its outer 1 Å, 4 of 20 O have risen by 0.19 to 0.25 Å. The rest have kept their heights within 0.1 Å."]}, "run_times": ["search of a film's placings with PET-MAD (264 atoms): 207 s on 16 vCPUs (AMD EPYC).", "r²SCAN+rVV10 relaxation of a slab (264 atoms): 466 s on 60 vCPUs (AMD EPYC).", "r²SCAN+rVV10 relaxation of a slab, 4 runs (64 to 200 atoms): 59 to 1,962 s each on 16 vCPUs (AMD EPYC, Intel Xeon).", "r²SCAN+rVV10 levels of a slab (264 atoms): 129 s on 60 vCPUs (Intel Xeon)."]}